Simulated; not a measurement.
{"formula": "K2AgIn3Se6", "space_group": "C2/c", "property": "relaxed structure and ground state", "method": {"name": "optB86b-vdW", "program": "VASP 6.6.1", "in_general": "The crystal is relaxed with density functional theory in VASP, a plane-wave PAW code, using optB86b-vdW, a nonlocal van der Waals functional, with spin. DFT starts from a learned potential's guess (PET-MAD or PET-OMat) where that lies near the starting structure, and from the starting structure too where the guess goes far. A few collinear magnetic orders are tried wherever a moment survives, and the relaxation keeps the starting symmetry unless such an order lowers it. All this is at 0 K, for perfectly ordered crystals, without zero-point energy, spin–orbit coupling or a Hubbard U. VASP gives the energies, forces and stresses, and our own optimiser moves the atoms and the cell, with the stress corrected for the finite cutoff."}, "structure": {"cell": {"a": 11.718, "b": 11.714, "c": 21.39, "beta": 98.14}, "sites": [["K", "8f", 0.0707, 0.1783, 0.0833], ["K", "8f", 0.1558, 0.449, 0.4166], ["Ag", "4e", 0, 0.063, 0.25], ["Ag", "4e", 0, 0.5668, 0.25], ["In", "8f", 0.0355, 0.1844, 0.8901], ["In", "8f", 0.2128, 0.4367, 0.6106], ["In", "8f", 0.2471, 0.1862, 0.75], ["Se", "8f", 0.0422, 0.3376, 0.5371], ["Se", "8f", 0.0975, 0.4252, 0.1741], ["Se", "8f", 0.1185, 0.0515, 0.6736], ["Se", "8f", 0.1384, 0.2021, 0.3266], ["Se", "8f", 0.1537, 0.0331, 0.9632], ["Se", "8f", 0.1569, 0.3185, 0.8269]], "relaxed_in": "optB86b-vdW", "starting_structure": "a calculated one from the Materials Project", "before_relaxation": {"space_group": "C2/c", "cell": {"a": 11.748, "b": 11.724, "c": 21.384, "beta": 98.1}, "sites": [["K", "8f", 0.0699, 0.1773, 0.0831], ["K", "8f", 0.1549, 0.4498, 0.4168], ["Ag", "4e", 0, 0.0625, 0.25], ["Ag", "4e", 0, 0.5653, 0.25], ["In", "8f", 0.0351, 0.1862, 0.8886], ["In", "8f", 0.2146, 0.4369, 0.6117], ["In", "8f", 0.2471, 0.186, 0.75], ["Se", "8f", 0.0483, 0.334, 0.5393], ["Se", "8f", 0.1006, 0.4261, 0.1748], ["Se", "8f", 0.1171, 0.0544, 0.6744], ["Se", "8f", 0.1397, 0.201, 0.3254], ["Se", "8f", 0.1564, 0.0385, 0.9609], ["Se", "8f", 0.1556, 0.3175, 0.8257]]}}, "values": {"volume_Å3_per_atom": 30.28, "density_g_per_cm3": 4.59, "formation_energy_eV_per_atom": -0.737, "band_gap_eV": 1.04, "least_direct_gap_eV": 1.04, "magnetic_order": "none"}, "notes_on_the_results": {"notes": ["Relaxed K₂AgIn₃Se₆: space group C2/c, 48 atoms in the primitive cell, 30.28 Å³ per atom, 4.59 g/cm³", "Neighbours: K1 and K2 have 7 Se at 3.30 to 3.65 Å. Ag1 and Ag2 have 4 Se at 2.65 to 2.69 Å [AgSe₄ tetrahedron, angles 104 to 119°]. In1, In2 and In3 have 4 Se at 2.59 to 2.63 Å [InSe₄ tetrahedron, angles 99 to 121°]. Se1 and Se5 have 2 In at 2.62 to 2.63 Å (104° apart) and 3 K at 3.30 to 3.65 Å. Se2, Se3, Se4 and Se6 have 2 In at 2.59 to 2.62 Å, 1 Ag at 2.65 to 2.69 Å and 2 K at 3.31 to 3.49 Å.", "Formation energy: −0.737 eV per atom, from bcc K (space group Im-3m), fcc Ag (space group Fm-3m), tetragonal In (space group I4/mmm) and trigonal Se (space group P3_121).", "Magnetism: no moments survive from a start with parallel spins.", "Band gap (optB86b-vdW): 1.04 eV, direct, at Γ."]}, "run_times": {"this_calculation": ["The learned potential PET-MAD, first guess at the structure, which DFT may not use (48 atoms): 10 s on 4 vCPUs (AMD EPYC).", "VASP, optB86b-vdW single point, 2 runs (48 atoms): 17 min (9 k-points, spin-polarised, light settings) and 22 min (16 k-points) on 32 vCPUs.", "The learned potential PET-OMat, finite-difference Hessian to precondition DFT's relaxation (48 atoms): 16 s on 4 vCPUs (Intel Xeon).", "VASP, optB86b-vdW relaxation (48 atoms, 9 k-points, 4 steps): 49 min on 32 vCPUs (AMD EPYC).", "VASP, optB86b-vdW single point with band energies (48 atoms, 9 k-points, bands at 45 k-points): 58 min on 32 vCPUs (AMD EPYC).", "Together these used 78 vCPU-hours."]}}